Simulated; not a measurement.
{"formula": "GeP", "space_group": "I4mm", "property": "electric field gradients and quadrupole couplings", "method": {"name": "r²SCAN", "program": "dft", "known_error": "In our tests on 74 crystals, 83 quadrupole couplings of various elements lay typically 10% from the measured ones, and within 25% four times in five, though small ones can be far off."}, "notes": ["The gradients are for atoms at rest. Vzz is the tensor's principal value of largest size. A coupling is the size of eQVzz/h, for the isotope's tabulated quadrupole moment Q (Stone, IAEA, INDC(NDS)-0833, 2021).", "The remaining notes are on the crystal's structure and ground state.", "A real form can lie above another if it is made at high pressure or temperature. DFT can also misrank two forms, as r²SCAN puts rutile above anatase, and hcp Co above bcc."], "caution": "Some of these results are doubtful; see the notes after them.", "values": {"sites": {"Ge": {"Vzz_1e21_V_per_m2": -2.98, "asymmetry": 0.0, "Vzz_axis": "along c (towards a neighbouring P)", "isotope": "73Ge", "quadrupole_coupling_size_MHz": 14.1, "highest_NQR_line_MHz": 2.35}, "P": {"Vzz_1e21_V_per_m2": -1.52, "asymmetry": 0.0}}}, "structure": {"cell": {"a": 3.538, "c": 5.714}, "sites": [["Ge", "2a", 0, 0, 0], ["P", "2a", 0, 0, 0.4169]], "relaxed_in": "r²SCAN", "starting_structure": "a calculated one from the Materials Project"}, "ground_state": {"method": "r²SCAN", "program": "dft", "energy_above_hull_meV_per_atom": 102, "magnetic_order": "none"}, "notes_on_the_results": {"notes": ["By Löwdin's projections, Ge's p orbital along the axis of Vzz holds 0.81 electrons, and the two across it 0.79 each on average. These counts move charge from anions to cations, so they compare only between sites with like neighbours, and to about 0.03 electron. In our tests an imbalance of under 0.2 electron followed the gradient poorly.", "At P, a coarser mesh of k-points may change the gradient by up to a quarter, or by 0.04 × 10²¹ V/m² where it is small.", "The remaining notes are on the crystal's structure and ground state.", "The crystal lies 102 meV per atom above another structure of this formula, a measured one (COD 1562070) in space group C2/m, whose strongest bonds, judged by their lengths, form layers."]}, "run_times": {"this_property": ["r²SCAN single point with electric field gradients, 2 runs (2 atoms): 14 s (23×23×23 k-mesh) and 30 s (32×32×32 k-mesh) on 4 vCPUs (AMD EPYC).", "r²SCAN single point (2 atoms, 19×19×19 k-mesh): 10 s on 4 vCPUs (AMD EPYC).", "Together these used 3.6 vCPU-minutes."]}}